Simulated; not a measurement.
{"formula": "Sb2Se3", "space_group": "Pnma", "property": "the optical frequencies, with the atoms that move in each", "method": {"name": "lattice dynamics at Γ, starting from the crystal as relaxed in MS2", "program": "VASP 6.6.1", "run_in": "MS2", "as_run": ["VASP calculated the vibrations at Γ from displacements in MS2, for the relaxed crystal."], "in_general": "The harmonic frequencies at the zone centre of the primitive cell are calculated in the ground state's own method and magnetic order, for a metal or an insulator. They leave out the longitudinal shift, anharmonicity and the rest of the zone, so they can't show that a crystal is stable. Against 15 or more crystals' measurements, r²SCAN's and HSE06's highest frequency was typically 2 or 3% off, more if soft. Our DFT code gives the force constants, or VASP the forces on displaced atoms, from which our own scripts take them. The scripts impose the crystal's symmetry and the acoustic sum rule, and find the modes."}, "notes": ["VASP calculated the vibrations at Γ from displacements in MS2, for the relaxed crystal."], "caution": "Some of these results are doubtful; see the notes after them.", "values": {"lowest_optical_vibration_at_Γ_in_cm⁻¹": 16, "highest_vibration_at_Γ_without_the_longitudinal_shift_in_cm⁻¹": 228}, "structure": {"cell": {"a": 12.121, "b": 3.985, "c": 11.565}, "sites": [["Sb", "4c", 0.0333, 0.25, 0.1725], ["Sb", "4c", 0.3547, 0.25, 0.9653], ["Se", "4c", 0.0499, 0.25, 0.6296], ["Se", "4c", 0.2104, 0.25, 0.3089], ["Se", "4c", 0.3702, 0.25, 0.5531]], "relaxed_in": "MS2", "starting_structure": "a measured one from the Crystallography Open Database"}, "notes_on_the_results": {"notes": ["Optical vibrations at Γ in cm⁻¹, each with the element that has the largest share of its kinetic energy: 16 (58% Sb), 30 (52% Sb), 32 (55% Sb), 36 (68% Sb), 41 (89% Sb), 42 (73% Sb), 42 (89% Sb), 47 (80% Sb), 48 (57% Se), 49 (78% Sb), 52 (72% Sb), 53 (72% Sb), 54 (53% Sb), 61 (64% Sb), 62 (55% Sb), 68 (54% Sb), 69 (55% Sb), 81 (54% Se), 86 (61% Se), 86 (56% Se), 88 (68% Se), 88 (58% Se), 90 (67% Se), 94 (58% Se), 95 (60% Se), 98 (63% Se), 98 (53% Se), 109 (96% Se), 113 (97% Se), 116 (96% Se), 117 (95% Se), 124 (98% Se), 125 (98% Se), 128 (86% Se), 129 (90% Se), 130 (91% Se), 131 (91% Se), 147 (71% Se), 149 (72% Se), 149 (74% Se), 150 (77% Se), 161 (80% Se), 163 (80% Se), 170 (70% Se), 172 (69% Se), 185 (54% Se), 185 (65% Se), 186 (53% Se), 189 (75% Se), 193 (71% Se), 199 (62% Se), 203 (59% Se), 206 (62% Se), 209 (58% Se), 211 (57% Se), 221 (56% Se), 228 (58% Se). In a polar crystal these are the transverse frequencies.", "The lowest frequency is too near zero to tell whether the crystal would distort, since for such a vibration a real one under 20 cm⁻¹ can't be told from an imaginary one.", "Each element's frequency in cm⁻¹, if one of its atoms moved in every primitive cell, all in step, with the other atoms held, as a root mean square over sites and directions: Sb 114 and Se 134. That leaves out the forces between an atom and its own copies, the nearest 4.0 Å away, so an atom that moved alone could be far faster. The root mean square of all the frequencies at Γ, with the three acoustic ones as zero, is 127 cm⁻¹."], "on_the_method": {"caveats": ["The lowest frequency is too near zero to tell whether the crystal would distort, since for such a vibration a real one under 20 cm⁻¹ can't be told from an imaginary one."]}}, "run_times": {"this_calculation": ["VASP, MS2 forces in one displaced cell for Γ phonons, 40 runs (20 atoms): from 6.0 min (40 k-points) to 42 min (162 k-points) on 16 vCPUs, summing to 11 h."]}}